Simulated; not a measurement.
{"formula": "Rb2CeNpO6", "space_group": "Fm-3m", "property": "refractive index and optical absorption", "method": {"name": "r²SCAN by independent particles, moved to HSE06's gap, without excitons, local fields, phonons or spin–orbit coupling", "program": "dft", "known_error": "We have no test on magnets, and in our tests on 54 other crystals with direct gaps over 1.2 eV, it missed the refractive index measured below the gap by 3% on average."}, "notes": ["Spin–orbit coupling, which is left out, splits a partly filled f shell, and may change the gap and this spectrum markedly.", "The onsets share the error of HSE06's gap. We have no test on such magnets, and in our tests on four magnetic dioxides of actinides HSE06 missed the measured gap by 0.3 eV on average.", "The remaining notes are on the crystal's structure and ground state.", "A partly filled 5f shell has several states in r²SCAN, and a calculation can end in one that is up to 0.1 eV per atom above the lowest, with another gap and another ranking of the magnetic orders.", "The ground state's moments on neptunium are the spins alone, without the orbital moments that spin–orbit coupling brings. The real moments on neptunium, and their order, may be quite different, or they may vanish.", "r²SCAN puts the filled 5f levels of neptunium too high and the empty ones too low, so the real gap may be much wider than r²SCAN's, as it was by 1.5 to 2 eV in our tests of three dioxides.", "With spin–orbit coupling a gap in r²SCAN is usually too narrow, so it needn't be nearer the real one than the gap without.", "r²SCAN can choose the wrong magnetic order, or give one to a crystal that really has none."], "caution": "Some of these results are doubtful; see the notes after them.", "values": {"refractive_index_at_long_wavelengths": 2.1, "electronic_permittivity": 4.4, "refractive_index_at_589_nm": 2.17, "abbe_number": 20, "onset_of_direct_absorption_at_1_per_μm_eV": 4.21, "onset_above_band_gap_eV": 0.72, "onset_of_direct_absorption_at_10_per_μm_eV": 4.32, "direct_absorption_at_589_nm_per_μm": 0, "efficiency_of_an_ideal_solar_cell_0.5_μm_thick_by_direct_absorption_percent": 0.0}, "structure": {"cell": {"a": 8.668}, "sites": [["Rb", "8c", 0.25, 0.25, 0.25], ["Ce", "4a", 0, 0, 0], ["Np", "4b", 0.5, 0.5, 0.5], ["O", "24e", 0.2607, 0, 0]], "relaxed_in": "r²SCAN", "starting_structure": "a calculated one from the Alexandria database"}, "ground_state": {"method": "r²SCAN", "program": "dft", "energy_above_hull_meV_per_atom": 45, "magnetic_order": "antiferromagnetic", "kind_of_order_is_decided_in_this_method": false}, "notes_on_the_results": {"notes": ["Every transition is moved up by 1.90 eV, which makes the least direct gap 3.49 eV, as in HSE06. That is also its band gap.", "The transition across r²SCAN's least direct gap is forbidden or nearly so: its Kane energy 2|p|²/m is under 0.01 eV. The first transition at that point whose mean Kane energy is 1 eV or more lies 1.79 eV higher.", "Direct absorption that is under 1 per μm, but can still matter in a thick piece, begins at the least direct gap of 3.49 eV.", "Up to 10 eV, the mean ε₂, smoothed by 0.1 eV, has 5 peaks, of which the lowest in energy and the most prominent are 4.7 at 4.5 eV, 4.9 at 5.4 eV, 5.1 at 6.2 eV and 5.7 at 7.2 eV.", "The shift exceeds the gap that it corrects, so the strength of the absorption near the edge is uncertain. Where that absorption is strong, the index is uncertain too, even at long wavelengths. In a magnet one shift for all transitions is crude, and those within an ion's own shell, which colour many such crystals, are missing. With Np, spin–orbit coupling could lower the edge by anything from almost nothing to about 1.2 eV, and no value from this spectrum is corrected for that. If p, d or f levels of Np form a band edge, spin–orbit coupling mixes them, which can brighten a weak or forbidden transition, though not one that parity forbids. r²SCAN misplaces the f levels of Ce and Np, so the transitions from or to them are unreliable.", "The remaining notes are on the crystal's structure and ground state.", "The magnetic order is undecided, since the lowest states are too close to rank with confidence."]}, "run_times": {"this_property": ["HSE06 single point with band energies, 2 runs (20 atoms, 25 k-points, bands at 5 k-points, spin-polarised): 3.8 to 5.7 min each on 16 vCPUs (Intel Xeon).", "PBEsol+U single point, 2 runs (20 atoms, 16 k-points, spin-polarised): 25 to 28 s each on 4 vCPUs (Intel Xeon).", "PBEsol+U search for the lowest filling of the orbitals (20 atoms, 16 k-points, spin-polarised, light settings): 55 s on 4 vCPUs (Intel Xeon).", "r²SCAN single point with independent-particle optics, 2 runs (20 atoms, 108 k-points, spin-polarised): 39 s (1 k-point for the optics, 78 empty bands) and 6.4 min (115 empty bands, k·p interpolation between the k-points) on 16 vCPUs (Intel Xeon).", "Together these used 4.5 vCPU-hours."]}}